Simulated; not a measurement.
{"formula": "BaSr2CaCu", "space_group": "P4/mmm", "property": "electric field gradients and quadrupole couplings", "method": {"name": "r²SCAN", "program": "dft", "known_error": "In our tests on 74 crystals, 83 quadrupole couplings of various elements lay typically 10% from the measured ones, and within 25% four times in five, though small ones can be far off."}, "notes": ["The gradients are for atoms at rest. Vzz is the tensor's principal value of largest size. A coupling is the size of eQVzz/h, for the isotope's tabulated quadrupole moment Q (Stone, IAEA, INDC(NDS)-0833, 2021)."], "caution": "Some of these results are doubtful; see the notes after them.", "values": {"sites": {"Ba": {"Vzz_1e21_V_per_m2": -0.03}, "Sr": {"Vzz_1e21_V_per_m2": -6.26, "asymmetry": 0.05, "isotope": "87Sr", "quadrupole_coupling_size_MHz": 46.1, "highest_NQR_line_MHz": 7.69}, "Ca": {"Vzz_1e21_V_per_m2": -2.81, "asymmetry": 0.0, "isotope": "43Ca", "quadrupole_coupling_size_MHz": 2.77, "highest_NQR_line_MHz": 0.594}, "Cu": {"Vzz_1e21_V_per_m2": -0.18, "asymmetry": 0.0, "Vzz_axis": "along c (towards a neighbouring Ca)", "isotope": "63Cu", "quadrupole_coupling_size_MHz": 0.972, "highest_NQR_line_MHz": 0.486}}}, "structure": {"cell": {"a": 6.182, "c": 5.894}, "sites": [["Ba", "1a", 0, 0, 0], ["Sr", "2e", 0, 0.5, 0.5], ["Ca", "1c", 0.5, 0.5, 0], ["Cu", "1d", 0.5, 0.5, 0.5]], "relaxed_in": "r²SCAN", "starting_structure": "a calculated one from the Alexandria database"}, "ground_state": {"method": "r²SCAN", "program": "dft", "energy_above_hull_meV_per_atom": 67, "magnetic_order": "none"}, "notes_on_the_results": {"notes": ["At Cu, a coarser mesh of k-points changes the gradient by 11%.", "By Löwdin's projections, Cu's d orbitals hold 9.78 electrons, and dxy + dx²−y² − (dxz + dyz)/2 − dz² is 0.00, with z along the axis of Vzz. These counts move charge from anions to cations, so they compare only between sites with like neighbours, and to about 0.03 electron. A positive imbalance makes Vzz more positive, but uneven p orbitals, which aren't counted, often outweigh it.", "At Ba, Sr and Ca, a coarser mesh of k-points may change the gradient by up to a quarter, or by 0.04 × 10²¹ V/m² where it is small.", "At Ba the asymmetry comes out as 0.00, and 137Ba's coupling and highest NQR line as 0.161 and 0.081 MHz. Only Vzz is given as a value, and it shows only that the gradient is near zero, since in a metal so small a one may be mostly the k-mesh's noise."]}, "run_times": {"this_property": ["r²SCAN single point with electric field gradients, 2 runs (5 atoms): 13 s (864 k-points) and 27 s (1,764 k-points) on 4 vCPUs (AMD EPYC).", "r²SCAN single point (5 atoms, 384 k-points): 13 s on 4 vCPUs (AMD EPYC).", "Together these used 3.5 vCPU-minutes."]}}